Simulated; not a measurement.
{"material": "amorphous AlDyO₃ on GaN", "family": "amorphous insulators on GaN and silicon carbide", "design": {"channel": "GaN", "host": "Al", "guest": "Dy", "share": 0.5, "nitrogen": 0}, "what": "one cell of amorphous AlDyO₃", "formula": "Al22Dy22O66", "method": "Quenched from the melt with the learned potential PET-MAD, which also gave the vibrations, and relaxed with its cell in r²SCAN (our DFT code). The gap with vibrations is from one snapshot, so its difference from the gap at rest is noisy. A gap is at Γ. It passes over one filled level for every 20 anions, and up to as many empty ones that are spread over fewer than ten atoms. The optical permittivity is from r²SCAN in VASP.", "check_against_measurements": {"summary": "Barriers for holes were compared with 18 photoemission values from three groups, mostly of simple oxides on GaN. A change of insulator within one group's values was 0.63 eV off, against 1.03 eV for predicting no change, but among the metal oxides alone it was hardly better than predicting no change. Barriers for electrons failed the same check (1.6 eV off, no better than no change), and oxynitrides, the interface's own dipole and the other properties are unchecked.", "properties": {"barrier for holes": {"bar": "missed, with an error in a change of 0.63 eV, where 0.5 was allowed and predicting no change gives 1.03", "least_change_taken_as_resolved": "0.65 eV"}}, "failed": {"barrier for electrons": "an error in a change of 1.63 eV, against a bar of 0.50 and 1.60 for predicting no change"}}, "known_limit": "Against 12 measured cases on GaN and SiC, ten of this method's conduction edges were within about 0.8 eV, as often high as low. MgO's was about 3 eV too low, and that of an oxide of Al and Ti 1.5 eV too high. So a change in the barrier for electrons between insulators was no better than predicting none. Where our DFT code holds a lanthanide's 4f shell in the core, it uses pslibrary's PAW files with an added f projector. That projector was set by agreement with VASP, so a repeat in VASP isn't wholly independent.", "caveats": ["The learned potential treated Dy as Y. DFT has Dy with its 4f shell in the core, so the edges leave out any 4f levels.", "By our own rule, a cell is partly crystallised if its cations' strongest Bragg peak is over half a perfect crystal's. Glassy ones have 0.15 to 0.4 of it, and some lie between.", "The hybrid's gaps of these glasses can miss those of real films by about 2 eV either way. Silica's is 9.9 eV against a measured 8.9 (Afanas'ev and Stesmans, 2000), and MgO's barriers on GaN are 2.3 eV for holes and 0.1 for electrons, against a measured 1.2 and 2.8 (Supardan and colleagues, 2019)."], "quench_ps": 13.8, "partly_crystallised": false, "density_g_cm3": 6.219, "optical_permittivity_zz": 3.33, "gap_ev": {"r2scan": 4.501, "hse06": 5.504, "dielectric_dependent_pbe0": 6.715, "dielectric_dependent_pbe0_with_vibrations": 6.295}, "cations": {"Al": {"anions_around": 4.409, "median_bond_angstrom": 1.788}, "Dy": {"anions_around": 6.864, "median_bond_angstrom": 2.314}}, "largest_force_left_ev_angstrom": 0.054, "structure_from_learned_potential": {"lattice_angstrom": [[11.36, 0.0, 0.0], [0.0, 11.36, 0.0], [0.0, 0.0, 11.36]], "sites_fractional": [["O", 0.0368, 0.7414, 0.0043], ["Dy", 0.5822, 0.8919, 0.1282], ["O", 0.7472, 0.849, 0.0237], ["O", 0.5144, 0.3635, 0.5397], ["O", 0.8084, 0.3611, 0.2726], ["Dy", 0.1828, 0.6091, 0.9904], ["Dy", 0.7708, 0.2416, 0.9231], ["Dy", 0.4934, 0.2089, 0.1786], ["Al", 0.1727, 0.1107, 0.5913], ["O", 0.2081, 0.7186, 0.8231], ["Al", 0.9932, 0.7226, 0.1504], ["O", 0.8953, 0.436, 0.0112], ["O", 0.6729, 0.2598, 0.1009], ["O", 0.9312, 0.9856, 0.8685], ["O", 0.389, 0.9677, 0.788], ["O", 0.372, 0.3805, 0.113], ["Al", 0.2845, 0.0367, 0.079], ["O", 0.1413, 0.4084, 0.0055], ["Dy", 0.3806, 0.785, 0.8807], ["O", 0.4955, 0.9285, 0.3691], ["Al", 0.7989, 0.5569, 0.0288], ["Al", 0.0105, 0.3816, 0.9231], ["Al", 0.6831, 0.3922, 0.1878], ["O", 0.8658, 0.6287, 0.1492], ["O", 0.1192, 0.0241, 0.4504], ["O", 0.1673, 0.3711, 0.2629], ["O", 0.982, 0.4858, 0.3856], ["Al", 0.6881, 0.7624, 0.9063], ["O", 0.5358, 0.1956, 0.7078], ["O", 0.3569, 0.5352, 0.2965], ["Dy", 0.7991, 0.1503, 0.2319], ["Al", 0.2472, 0.6539, 0.2679], ["O", 0.8324, 0.5367, 0.6563], ["O", 0.3817, 0.5733, 0.9231], ["O", 0.9236, 0.7124, 0.4632], ["Dy", 0.0347, 0.1036, 0.0261], ["O", 0.3587, 0.3515, 0.8673], ["Al", 0.6082, 0.3335, 0.673], ["O", 0.1049, 0.6154, 0.1912], ["O", 0.7002, 0.5684, 0.401], ["Al", 0.7812, 0.1554, 0.5415], ["O", 0.7133, 0.959, 0.2506], ["O", 0.039, 0.4588, 0.7955], ["O", 0.0763, 0.558, 0.5951], ["Dy", 0.9957, 0.4288, 0.2048], ["Al", 0.6453, 0.9768, 0.3941], ["Al", 0.7004, 0.5316, 0.7584], ["Al", 0.9404, 0.0303, 0.7155], ["O", 0.5492, 0.4716, 0.7408], ["O", 0.185, 0.9605, 0.9866], ["O", 0.4805, 0.6864, 0.4824], ["Dy", 0.487, 0.1889, 0.4791], ["O", 0.225, 0.0501, 0.2219], ["Al", 0.5295, 0.7338, 0.6229], ["Dy", 0.4735, 0.5749, 0.1002], ["O", 0.6663, 0.509, 0.0885], ["O", 0.7285, 0.8633, 0.7967], ["O", 0.9525, 0.8271, 0.2549], ["Dy", 0.639, 0.0186, 0.7189], ["O", 0.5983, 0.1446, 0.3191], ["O", 0.82, 0.1244, 0.6902], ["O", 0.9652, 0.7184, 0.7476], ["O", 0.9966, 0.2101, 0.193], ["Dy", 0.2827, 0.9443, 0.3857], ["Al", 0.2798, 0.3347, 0.9987], ["O", 0.6801, 0.074, 0.9003], ["O", 0.7291, 0.2999, 0.5573], ["O", 0.4404, 0.0256, 0.0915], ["O", 0.7305, 0.8519, 0.4513], ["O", 0.8636, 0.1102, 0.4175], ["Dy", 0.073, 0.8487, 0.8503], ["O", 0.7235, 0.3697, 0.791], ["Al", 0.3175, 0.3888, 0.2607], ["Dy", 0.7729, 0.7267, 0.3094], ["O", 0.3387, 0.069, 0.5495], ["O", 0.1805, 0.659, 0.4159], ["Dy", 0.8182, 0.4442, 0.4679], ["O", 0.3098, 0.676, 0.1101], ["O", 0.2359, 0.2092, 0.7059], ["O", 0.7487, 0.6165, 0.892], ["Dy", 0.5199, 0.5049, 0.4176], ["Dy", 0.949, 0.9276, 0.4255], ["O", 0.5278, 0.8886, 0.62], ["O", 0.6493, 0.0706, 0.5252], ["Al", 0.4045, 0.4873, 0.794], ["O", 0.6525, 0.6676, 0.6818], ["Dy", 0.1612, 0.3741, 0.6522], ["O", 0.1231, 0.2444, 0.5158], ["O", 0.3623, 0.2531, 0.3284], ["O", 0.4155, 0.7023, 0.7183], ["O", 0.2813, 0.8498, 0.5631], ["O", 0.3056, 0.4917, 0.6728], ["Al", 0.9739, 0.5712, 0.7121], ["Al", 0.7945, 0.9757, 0.9473], ["Dy", 0.2499, 0.6703, 0.6152], ["Al", 0.3811, 0.9389, 0.6349], ["O", 0.9723, 0.2363, 0.9059], ["Al", 0.4749, 0.7746, 0.3546], ["O", 0.0928, 0.0314, 0.7016], ["Dy", 0.1362, 0.1931, 0.3283], ["O", 0.5681, 0.7256, 0.2388], ["O", 0.5464, 0.7551, 0.9754], ["O", 0.8486, 0.0771, 0.0581], ["Dy", 0.3714, 0.1632, 0.8152], ["Al", 0.0405, 0.6116, 0.4497], ["O", 0.5488, 0.3984, 0.2598], ["O", 0.2682, 0.18, 0.0071], ["Dy", 0.8146, 0.7599, 0.6258], ["O", 0.3304, 0.7832, 0.3036], ["O", 0.9043, 0.9252, 0.6097]]}, "structure_after_r2scan": {"lattice_angstrom": [[11.143, -0.024, -0.176], [-0.024, 11.813, -0.268], [-0.176, -0.268, 10.607]], "sites_fractional": [["O", 0.0664, 0.7451, 0.0194], ["Dy", 0.6037, 0.9023, 0.1652], ["O", 0.7533, 0.8476, 0.0411], ["O", 0.4712, 0.3062, 0.5629], ["O", 0.7932, 0.331, 0.305], ["Dy", 0.1829, 0.5918, 0.9696], ["Dy", 0.7542, 0.2447, 0.9075], ["Dy", 0.5169, 0.173, 0.0816], ["Al", 0.0465, 0.1696, 0.5393], ["O", 0.2015, 0.7082, 0.8088], ["Al", 0.021, 0.7205, 0.1687], ["O", 0.9206, 0.459, 0.0428], ["O", 0.6688, 0.2923, 0.0825], ["O", 0.9433, 0.9922, 0.8902], ["O", 0.3984, 0.0302, 0.7367], ["O", 0.4079, 0.3739, 0.0669], ["Al", 0.297, 0.0338, 0.0358], ["O", 0.1548, 0.3869, 0.0086], ["Dy", 0.3654, 0.7936, 0.9136], ["O", 0.5088, 0.9072, 0.3544], ["Al", 0.8089, 0.5628, 0.0678], ["Al", 0.0088, 0.381, 0.9352], ["Al", 0.6709, 0.3837, 0.2198], ["O", 0.8741, 0.6672, 0.1725], ["O", 0.0944, 0.0558, 0.4213], ["O", 0.2244, 0.3713, 0.2849], ["O", 0.9476, 0.5158, 0.3696], ["Al", 0.6817, 0.7603, 0.9102], ["O", 0.5594, 0.2163, 0.7771], ["O", 0.3858, 0.5325, 0.2724], ["Dy", 0.8212, 0.1511, 0.2683], ["Al", 0.2599, 0.6332, 0.2613], ["O", 0.8215, 0.5467, 0.6663], ["O", 0.3858, 0.5613, 0.8969], ["O", 0.9182, 0.7305, 0.4683], ["Dy", 0.0383, 0.1141, 0.0479], ["O", 0.3074, 0.3545, 0.7972], ["Al", 0.601, 0.3291, 0.6821], ["O", 0.1184, 0.5941, 0.1789], ["O", 0.6746, 0.5289, 0.4405], ["Al", 0.7685, 0.1528, 0.5719], ["O", 0.756, 0.9176, 0.3441], ["O", 0.0414, 0.4658, 0.8088], ["O", 0.0635, 0.5758, 0.6035], ["Dy", 0.0407, 0.4172, 0.2231], ["Al", 0.6358, 0.9204, 0.4596], ["Al", 0.6954, 0.54, 0.7719], ["Al", 0.9364, 0.045, 0.7361], ["O", 0.5476, 0.4791, 0.701], ["O", 0.2255, 0.9341, 0.9351], ["O", 0.459, 0.681, 0.4946], ["Dy", 0.5189, 0.178, 0.4044], ["O", 0.2039, 0.0458, 0.1702], ["Al", 0.5439, 0.7515, 0.626], ["Dy", 0.4922, 0.5901, 0.0838], ["O", 0.6884, 0.5203, 0.1623], ["O", 0.7263, 0.8838, 0.8142], ["O", 0.0565, 0.831, 0.2825], ["Dy", 0.6002, 0.0288, 0.7558], ["O", 0.6248, 0.1073, 0.2408], ["O", 0.7973, 0.1198, 0.7292], ["O", 0.9422, 0.7064, 0.7944], ["O", 0.0239, 0.2254, 0.2183], ["Dy", 0.2234, 0.9211, 0.3376], ["Al", 0.292, 0.3213, 0.9628], ["O", 0.6718, 0.0722, 0.9537], ["O", 0.7027, 0.285, 0.5585], ["O", 0.4451, 0.9886, 0.0633], ["O", 0.6731, 0.7765, 0.5071], ["O", 0.8849, 0.1187, 0.4716], ["Dy", 0.0685, 0.8389, 0.8591], ["O", 0.7197, 0.3898, 0.798], ["Al", 0.3775, 0.3738, 0.2314], ["Dy", 0.7487, 0.6658, 0.3385], ["O", 0.3719, 0.0769, 0.4868], ["O", 0.1804, 0.6359, 0.4122], ["Dy", 0.8302, 0.4177, 0.4934], ["O", 0.3177, 0.6732, 0.0872], ["O", 0.2009, 0.2417, 0.5382], ["O", 0.7327, 0.6086, 0.9304], ["Dy", 0.4894, 0.4903, 0.4693], ["Dy", 0.9404, 0.9205, 0.4257], ["O", 0.5305, 0.9012, 0.5984], ["O", 0.6477, 0.0632, 0.5286], ["Al", 0.3974, 0.4815, 0.7591], ["O", 0.6471, 0.6885, 0.7395], ["Dy", 0.1493, 0.4034, 0.6308], ["O", 0.9888, 0.3164, 0.5455], ["O", 0.3876, 0.2119, 0.2474], ["O", 0.4187, 0.7597, 0.7251], ["O", 0.2617, 0.8708, 0.5377], ["O", 0.319, 0.5096, 0.6175], ["Al", 0.9658, 0.5738, 0.7303], ["Al", 0.797, 0.9715, 0.9679], ["Dy", 0.2653, 0.6939, 0.606], ["Al", 0.3813, 0.9573, 0.5885], ["O", 0.9534, 0.2448, 0.9304], ["Al", 0.4685, 0.7615, 0.3552], ["O", 0.0561, 0.1242, 0.6936], ["Dy", 0.2062, 0.1915, 0.324], ["O", 0.5742, 0.7173, 0.2437], ["O", 0.544, 0.7573, 0.9911], ["O", 0.87, 0.0527, 0.1039], ["Dy", 0.3521, 0.1949, 0.6716], ["Al", 0.0297, 0.6241, 0.45], ["O", 0.5345, 0.3655, 0.3033], ["O", 0.3007, 0.1736, 0.9767], ["Dy", 0.8174, 0.7682, 0.6551], ["O", 0.3227, 0.769, 0.2987], ["O", 0.9276, 0.921, 0.6364]]}, "run_times": ["r²SCAN and HSE06 on the channel's crystal in our DFT code (4 atoms): 11 s on 16 vCPUs (Intel Xeon).", "melt, quench and vibrations of the glass with PET-MAD, 6 runs (110 atoms): 908 to 1,233 s each on 4 vCPUs (Intel Xeon).", "r²SCAN relaxation of the glass in our DFT code, 6 runs (110 atoms): 151 to 735 s each on 16 vCPUs (AMD EPYC, Intel Xeon).", "levels of the glass in our DFT code, once with HSE06 and twice with dielectric-dependent PBE0, 6 runs (110 atoms): 207 to 403 s each on 16 vCPUs (AMD EPYC, Intel Xeon).", "melt and quench of the insulator on the channel with PET-MAD, 10 runs (292 atoms): 682 to 1,848 s each on 16 vCPUs (AMD EPYC, Intel Xeon).", "r²SCAN relaxation of the stack in our DFT code, 10 runs (382 atoms): 296 to 833 s each on 16 vCPUs (AMD EPYC, Intel Xeon)."]}